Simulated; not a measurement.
{"formula": "Ca2Cu2Sn", "space_group": "C2/c", "property": "orbital make-up of the electronic states", "method": {"name": "r²SCAN, with Löwdin's projections of the states", "program": "our DFT code", "known_error": "In our tests on 61 crystals, our DFT code and VASP agreed within 0.05 eV on a centre and 1 point on a share nine times in ten, but another choice of orbitals often changes a share by 10 to 60% of itself, and typically moves a centre by 0.1 eV, or by 0.3 for an early metal's d and 0.7 for a metal's p."}, "notes": ["Our DFT code projects the states on free atoms' orbitals, made orthogonal by Löwdin's method, and our own script averages over energy, so counts and shares are approximate.", "A shell's centre is the mean energy of the middle 80% of its filled states, over all its element's atoms, and its marks are the means around their 10% and 90% points. Its count includes its share of the bonds, so a formally empty shell has one too.", "Energies are from the Fermi level, and states are counted down to −12 eV, or −17 for Sn 5s and Sn 5p. A shell may have gaps between its marks, so its centre is a mean and needn't be a level. Weight in a distant band can pull a mark far out, and the centre too.", "Densities of states are of both spins, and are converged to about 5%, except beside narrow peaks and in dips. Those at the Fermi level are averaged over about 0.1 eV, so beside a steep edge they take in its tail.", "The rest of the states lies in shells that aren't named, such as most elements' outer s, or in no orbital, as between the atoms. Most metals' empty p shells aren't projected on, so their neighbours' counts and shares take in part of that weight.", "The empty d shell of Ca is projected on for the shares, and not for the counts.", "The d shell of Ca is wide enough to take in part of the neighbours' states, so its weight at the Fermi level can be too high.", "These states are calculated without spin–orbit coupling, which would split Sn 5p."], "values": {"filled_shells": {"Cu 3d": {"electrons_per_atom": 9.8, "centre_eV": -3.15, "lower_mark_eV": -3.7, "upper_mark_eV": -2.5}, "Sn 5s": {"electrons_per_atom": 1.7, "centre_eV": -7.63, "lower_mark_eV": -8.7, "upper_mark_eV": -3.1}, "Sn 5p": {"electrons_per_atom": 4.1, "centre_eV": -2.42, "lower_mark_eV": -4.7, "upper_mark_eV": -0.7}}, "states_at_the_fermi_level_per_eV_per_atom": 0.25, "mean_states_per_eV_per_atom_in_ranges_from_the_fermi_level": {"−1.5 to 0 eV": 0.41, "−0.3 to 0 eV": 0.18, "0 to 0.3 eV": 0.52, "0 to 1.5 eV": 0.57}, "shares_at_the_fermi_level_percent": {"Ca 3d": 44, "Sn 5p": 13, "Cu 3d": 6, "Sn 5s": 1, "the rest": 35}, "states_at_the_fermi_level_per_eV_per_atom_of_its_element": {"Ca 3d": 0.27, "Cu 3d": 0.036, "Sn 5s": 0.017, "Sn 5p": 0.17}}, "structure": {"cell": {"a": 9.815, "b": 5.626, "c": 8.166, "beta": 104.07}, "sites": [["Ca", "8f", 0.1502, 0.1439, 0.1501], ["Cu", "8f", 0.1412, 0.3576, 0.4982], ["Sn", "4e", 0, 0.6527, 0.25]], "relaxed_in": "r²SCAN", "starting_structure": "a calculated one from the Alexandria database"}, "ground_state": {"method": "r²SCAN", "program": "our DFT code", "energy_above_hull_meV_per_atom": 69, "magnetic_order": "none"}, "notes_on_the_results": {"notes": ["Within 1.5 eV of the Fermi level the density of states, per eV and atom and averaged over about 0.1 eV, is highest (0.98) at +1.35 eV. Within 1.5 eV of the Fermi level it is lowest (0.18) at −0.15 eV."]}, "run_times": {"this_property": ["Our DFT code, r²SCAN single point with density of states, 2 runs (10 atoms, 320 k-points, 1,764-point k-mesh for the density of states): 44 to 54 s each on 16 vCPUs (AMD EPYC).", "Of these, the runs added for the analysis of the shells (methods run: r²SCAN) used 14 vCPU-minutes.", "Of these, the runs added for the analysis of the Fermi level (methods run: r²SCAN) used 12 vCPU-minutes.", "A calculation may also rest on runs that weren't added for it."]}}